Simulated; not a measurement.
{"material": "amorphous B₅₆Si₂₃Ca₂₁ oxide", "nominal_atomic_percent": {"B": 22.31, "Ca": 8.37, "O": 60.16, "Si": 9.16}, "how_its_cells_were_made": "The learned potential PET-MAD-S 1.6 cooled 6 melts of about 98 atoms (starting temperature 3500 to 4400 K) at 97 to 120 K/ps, with its pressure corrected to DFT's, to 45% of their starting temperature, and then to 300 K in a few ps. VASP, in r²SCAN+rVV10 without spin, then relaxed each glass's atoms and volume at 0 K. Springs kept the hot anions from pairing. So fast a quench leaves more disorder than a real glass has, and the composition may really crystallise or unmix.", "cell": "Number 6 of 6. One cell's values scatter about the glass's.", "atoms_in_the_cell": {"B": 22, "Ca": 8, "O": 59, "Si": 9}, "structure": {"method": "A learned potential's quench, last relaxed in r²SCAN+rVV10 by our DFT code.", "cubic_cell_side_angstrom": 10.592, "positions_angstrom": {"B": [[0.1, 9.0, 7.04], [5.54, 9.44, 5.84], [5.65, 3.9, 0.17], [9.52, 3.45, 2.0], [6.03, 8.09, 7.85], [8.46, 9.61, 3.28], [7.99, 8.02, 1.71], [1.43, 7.4, 5.57], [0.16, 10.4, 3.44], [8.13, 3.55, 0.12], [1.87, 9.18, 10.1], [0.83, 4.01, 0.78], [1.94, 5.86, 1.84], [1.79, 6.83, 9.16], [4.26, 6.29, 1.26], [3.95, 3.92, 6.49], [6.54, 6.2, 2.18], [9.09, 0.95, 2.21], [10.25, 10.05, 9.07], [3.72, 2.19, 0.41], [10.39, 5.36, 8.19], [1.45, 5.14, 4.24]], "Ca": [[7.04, 5.05, 7.8], [1.01, 1.31, 0.36], [3.29, 4.3, 9.22], [6.31, 1.67, 1.91], [9.78, 6.62, 0.1], [4.92, 0.25, 8.91], [2.53, 2.43, 3.4], [7.49, 7.31, 5.13]], "O": [[4.14, 3.37, 5.22], [7.69, 8.49, 3.04], [3.18, 6.72, 8.99], [8.04, 0.22, 2.73], [4.36, 7.54, 0.71], [9.14, 4.04, 3.25], [5.45, 9.21, 7.28], [3.14, 5.57, 1.04], [1.3, 9.6, 3.37], [8.9, 1.14, 5.89], [5.47, 4.76, 9.8], [1.06, 6.27, 4.91], [9.89, 9.08, 8.16], [0.97, 10.17, 9.47], [2.94, 1.68, 1.37], [1.99, 9.52, 0.89], [4.33, 10.14, 5.41], [1.7, 7.23, 2.16], [1.21, 3.91, 4.85], [2.61, 3.88, 7.0], [6.72, 0.73, 10.39], [10.33, 0.42, 2.15], [0.51, 7.8, 6.54], [0.45, 1.0, 4.28], [3.26, 9.23, 9.51], [1.07, 5.8, 8.69], [7.24, 5.83, 3.3], [9.14, 4.24, 0.74], [9.61, 9.57, 3.97], [9.22, 5.68, 8.71], [0.45, 10.15, 6.43], [8.25, 2.77, 9.56], [0.34, 3.17, 1.83], [2.1, 5.03, 3.07], [5.24, 5.8, 2.08], [6.27, 1.92, 5.92], [5.35, 8.14, 5.06], [6.91, 3.66, 0.73], [0.82, 5.37, 1.07], [5.61, 7.94, 9.17], [8.74, 2.18, 1.78], [1.25, 7.86, 9.86], [7.9, 5.0, 5.56], [4.89, 4.39, 7.26], [2.65, 7.99, 5.42], [7.3, 0.8, 7.92], [0.7, 2.08, 6.65], [10.54, 4.48, 7.14], [7.17, 6.98, 1.26], [6.63, 3.34, 3.83], [6.9, 10.0, 5.58], [9.38, 0.42, 9.57], [6.87, 7.25, 7.28], [4.78, 1.62, 3.54], [9.0, 8.48, 1.02], [3.68, 1.91, 9.67], [4.7, 3.12, 0.84], [3.62, 8.79, 3.05], [1.35, 3.47, 10.27]], "Si": [[10.52, 0.94, 5.8], [7.38, 0.79, 6.29], [5.44, 2.53, 4.65], [7.8, 4.47, 4.06], [2.15, 8.75, 2.31], [4.12, 7.85, 9.74], [1.1, 3.62, 6.45], [3.87, 8.76, 4.65], [7.9, 1.15, 9.41]]}}, "density": {"method": "The volume that VASP's r²SCAN+rVV10 gave after the learned potential's quench.", "known_error": "It was 4% from the measured density (root mean square) in 45 oxide glasses and dense films.", "g_per_cm3": 2.45}, "thermal_conductivity": {"method": "Calculated by the harmonic theory of Allen and Feldman, in r²SCAN+rVV10 without spin, by our plane-wave PAW DFT code. That relaxed the cell's atoms again at its volume, to 0.003 eV/Å, and found its force constants by perturbation theory, at 500 eV and Γ. They were interpolated to 4×4×4 wavevectors, with the long-ranged forces of the Born charges. A mode's diffusivity sums its couplings to the others by the heat flux, and we gave that sum's delta function a Gaussian's standard deviation of 1.7 meV, which is four spacings of the lower half of the modes. The modes have Bose–Einstein statistics, and the structure is frozen at every temperature. Anharmonicity, the long free paths of sound waves, any electrons' heat and a film's interfaces are left out.", "known_error": "It usually reads low, and it failed its check on films. For about 55 bulk oxide glasses at room temperature, it gave a median 0.8 of the measured value, and 0.65 to 1.1 for eight in ten. About a quarter of those were measured as diffusivities, which we multiplied by our own heat capacities. For 19 oxide and nitride films the median was 0.8 too, but that range was 0.5 to 1.6, and it predicted the changes between one laboratory's films no better than assuming none. In–Zn and In–Ga–Zn oxides read 0.45 to 0.75, and no oxide of Hf or Zr could be checked. Other temperatures are nearly unchecked, and the cold values can be much lower still, as Si₃N₄'s was at 100 K.", "at_300_k_w_per_m_k": 0.763, "along_x_y_and_z_at_300_k_w_per_m_k": [0.801, 0.775, 0.712], "by_temperature_w_per_m_k": {"100 K": 0.401, "150 K": 0.539, "200 K": 0.636, "250 K": 0.707, "300 K": 0.763, "400 K": 0.843, "500 K": 0.898, "600 K": 0.936}}, "dielectric_response": {"method": "Perturbation theory in r²SCAN+rVV10 by our DFT code, on a shifted 2×2×2 mesh, with the ions' part from the harmonic modes at Γ. One soft mode can dominate that part in a cell.", "known_error": "These weren't themselves checked against measurements. In 356 oxide cells both constants were a median 2% above those of a method in VASP, whose static constant erred by about 25% against measured oxides. That one was 1.6 to 1.8 times too high for five of nine films with much La or Zr, and only 0.4 to 0.6 of the four highest measured constants, those of Nb₂O₅, SrTa₂O₆, LaLuO₃ and a bismuth borate.", "electronic_dielectric_constant": 2.47, "static_dielectric_constant": 5.83, "mean_born_charges_e": {"B": 2.24, "Ca": 2.37, "O": -1.65, "Si": 3.23}}, "run_times": ["r²SCAN+rVV10 relaxation, perturbation theory with a field and Allen–Feldman sums in our DFT code (98 atoms): 322 s on 16 vCPUs (AMD EPYC)."]}